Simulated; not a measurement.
{"formula": "BaMg3TiN4", "space_group": "Cm", "property": "point defect", "of": {"defect": "C on N's site", "site": ["N", "2a", 0.62, 0, 0.3696]}, "method": {"name": "HSE06 supercell at one k-point, with the atoms held where r²SCAN left them after a search in PBEsol, and corrected for its size", "program": "VASP 6.6.1, with our DFT code for the band gap and the permittivities, and pydefect 0.10.1 for the correction"}, "notes": ["Each charge's spin was chosen at a k-point that splits degenerate levels, and in PBEsol unless another came close there, so a higher one may be the true one. Only the nearest neighbours are listed, so longer bonds may be left out.", "The remaining notes are on the crystal's structure and ground state.", "The gap in r²SCAN is typically 20 to 30% too narrow, by our tests."], "caution": "Some of these results are doubtful; see the notes after them.", "values": {"host_band_gap_eV": 3.33, "stable_charges": [1, 0, -1], "transition_levels": [{"charges": "+1/0", "above_valence_band_eV": 0.5, "below_conduction_band_eV": 2.82}, {"charges": "0/-1", "above_valence_band_eV": 1.21, "below_conduction_band_eV": 2.11}]}, "structure": {"cell": {"a": 11.807, "b": 3.516, "c": 8.434, "beta": 134.28}, "sites": [["Ba", "2a", 0, 0, 0], ["Mg", "2a", 0.1848, 0, 0.5553], ["Mg", "2a", 0.3748, 0, 0.1948], ["Mg", "2a", 0.651, 0, 0.8303], ["Ti", "2a", 0.8204, 0, 0.4572], ["N", "2a", 0.2541, 0, 0.8546], ["N", "2a", 0.4044, 0, 0.6183], ["N", "2a", 0.62, 0, 0.3696], ["N", "2a", 0.7781, 0, 0.1967]], "relaxed_in": "r²SCAN", "starting_structure": "a calculated one, made by putting other elements into a structure from the Materials Project or the Crystallography Open Database and relaxing it with the learned potential PET-OMat"}, "ground_state": {"method": "r²SCAN", "program": "our DFT code", "energy_above_hull_meV_per_atom": 0, "magnetic_order": "none"}, "notes_on_the_results": {"notes": ["Charges from +1 to −1 were calculated, in a supercell of 72 atoms whose images lie 11.0 Å apart. There, at one mean-value k-point, away from Γ, VASP relaxed eleven defect structures with PBEsol, and then, with r²SCAN, the best at each charge that the defect held. A relaxation stops, often at its first step in the second functional, once it is predicted to gain under 4 meV more in the first or 8 meV in the second, and that gain is counted. One that runs out of steps may have up to 50 meV left. The size correction (after Kumagai and Oba) uses a static permittivity of 14.8 to 17.2 by axis. Of three sites it is on the one that is lowest at a charge of −1, by 0.20 and 0.59 eV in PBEsol. Its other charges were started only there, and on another site its levels may differ. Of the four sites that N has, only three were calculated.", "VASP then ran HSE06 on four of the defect's structures and on the perfect cell, with the atoms held. Those are the states that were stable in r²SCAN or might become so, and the hybrid hasn't tested any other charge. The valence-band top is the perfect cell's highest level, moved by r²SCAN's step from its k-point to the true top, and the gap of 3.3 eV is HSE06's by our DFT code.", "As the Fermi level rises through the gap, the defect's charge goes from +1 to 0, then −1. (+1/0) lies 0.50 eV above the valence-band top and 2.82 eV below the conduction-band bottom. (0/−1) lies 1.21 eV above the valence-band top and 2.11 eV below the conduction-band bottom.", "Counting from the valence-band top, the study from r²SCAN's energies, in the same gap, has (+1/0) at 0.54 eV; (0/−1) at 1.26 eV.", "At a charge of −1, it has 1 Ti at 1.94 Å and 3 Mg at 2.14 to 2.18 Å, where N had 1 Ti at 1.93 Å and 3 Mg at 2.11 to 2.14 Å. At a charge of 0, with one unpaired electron and 51% of the atoms' spin on one C, it has 1 Ti at 2.01 Å, 3 Mg at 2.18 Å and 2 Ba at 2.94 Å, where N had 1 Ti at 1.93 Å, 3 Mg at 2.11 to 2.14 Å and 2 Ba at 2.94 Å. At a charge of +1, with two unpaired electrons and 51% of the atoms' spin on one C, it has 1 Ti at 2.12 Å, 3 Mg at 2.22 to 2.25 Å and 2 Ba at 2.98 Å, where N had 1 Ti at 1.93 Å, 3 Mg at 2.11 to 2.14 Å and 2 Ba at 2.94 Å.", "HSE06 often makes so wide a gap too narrow, by a few tenths of an eV or, in the widest, by over 2 eV, so levels may lie further from one edge or both than is given, and one just inside the true gap may be missed."], "on_the_method": {"known_error": "Only two deep acceptors' levels were checked, which were 0.06 and 0.13 eV deeper than measured."}}, "run_times": {"this_property": ["Our DFT code, r²SCAN single point (9 atoms, 81 k-points): 16 s on 4 vCPUs (Intel Xeon).", "Our DFT code, HSE06 single point with band energies (9 atoms, 81 k-points, bands at 8 k-points): 83 s on 16 vCPUs (AMD EPYC).", "Our DFT code, r²SCAN single point with band energies (9 atoms, 192 k-points, bands at 4 k-points): 18 s on 4 vCPUs (Intel Xeon).", "Our DFT code, r²SCAN DFPT Γ-point phonons, permittivity and Born charges with their ground state (9 atoms, 144 k-points, further k-points of its own for the field's response): 22 s on 16 vCPUs (AMD EPYC).", "pydefect, finite-size charge corrections, 19 runs: 1 to 4 s each on 4 vCPUs (AMD EPYC), summing to 43 s.", "Its runs, timed or not, include those on the perfect crystal, and the semilocal search for the defect's structures."]}}